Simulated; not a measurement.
{"formula": "Zn3In2Se6", "space_group": "P3m1", "property": "Bader charges", "method": {"name": "r²SCAN+rVV10, with Bader's analysis of the density", "program": "our DFT code", "known_error": "In our tests on over 100 crystals, our DFT code's and VASP's mean charges of an element differed by 0.01 e in the median, and by about 0.3 e at most, in perchlorates, where our DFT code's match a calculation with all the electrons."}, "notes": ["Sites are numbered by element in the order of the structure's list, and are given only where an element's atoms differ by 0.05 e or more.", "A Bader charge is not an oxidation state: in a salt it's usually smaller, and in an alloy it also counts how the atoms share the space.", "Our own script averages the atoms' charges, and gives any maximum of the density on a bond between two like atoms of a non-metal or metalloid to those atoms."], "caution": "The crystal's structure or ground state is in some doubt; see the notes after the results.", "values": {"mean_charges_e": {"Zn": 0.83, "In": 1.17, "Se": -0.8}, "charges_of_unlike_sites_e": {"In1": 1.07, "In2": 1.26, "Se1": -0.64, "Se2": -0.81, "Se3": -0.86, "Se4": -0.83, "Se5": -0.85, "Se6": -0.83}, "mean_basin_volumes_Å3": {"Zn": 14.7, "In": 18.9, "Se": 31.4}}, "structure": {"cell": {"a": 4.026, "c": 19.247}, "sites": [["Zn", "1a", 0, 0, 0], ["Zn", "1a", 0, 0, 0.425], ["Zn", "1b", "1/3", "2/3", 0.5925], ["In", "1b", "1/3", "2/3", 0.1822], ["In", "1c", "2/3", "1/3", 0.7972], ["Se", "1a", 0, 0, 0.2417], ["Se", "1a", 0, 0, 0.5571], ["Se", "1a", 0, 0, 0.8771], ["Se", "1b", "1/3", "2/3", 0.0455], ["Se", "1b", "1/3", "2/3", 0.3856], ["Se", "1b", "1/3", "2/3", 0.7243]], "relaxed_in": "r²SCAN+rVV10", "starting_structure": "a calculated one from the Alexandria database"}, "ground_state": {"method": "r²SCAN+rVV10", "program": "our DFT code", "energy_above_hull_meV_per_atom": 66, "magnetic_order": "none"}, "notes_on_the_results": {"notes": ["The remaining notes are on the crystal's structure and ground state.", "In r²SCAN+rVV10, a gap as narrow as this crystal's is often half the real one, or less."]}, "run_times": {"this_property": ["Our DFT code, r²SCAN+rVV10 single point with Bader charges (11 atoms, 441 k-points): 24 s on 16 vCPUs (AMD EPYC)."]}}